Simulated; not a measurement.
{"formula": "La5PdGe2", "space_group": "Pbam", "property": "optical response and colour of a metal", "method": {"name": "r²SCAN", "program": "dft", "known_error": "In our tests on 21 metals, its reflectance near 633 nm missed the measured one by 4 percentage points in the median, but by 19 to 28 in copper, TiN and AuAl₂, and in an earlier test by 38 in VN."}, "notes": ["The spectrum is that of independent particles, without local fields or spin–orbit coupling. The free electrons' damping isn't calculated, but taken as 0.1 eV. The transitions between bands are smeared by 0.1 eV, and their lifetimes, which would smooth peaks and dips, are left out.", "A reflectance is a flat surface's at normal incidence, and the colour is that of its mirror reflection in daylight. They and ε are means over polarisations. The film is free-standing and has that mean ε, and the sunlight is AM1.5G. The sphere is far smaller than the wavelength, and a value for a range is a mean over photon energy.", "r²SCAN misplaces the f levels of La, so the transitions from or to them are unreliable.", "The lowest plasmon is taken as the first energy at which ε₁ rises through zero with an ε₂ under 2, or under 5 if that zero is sharp. The strongest peak of energy loss can lie far higher. Over 8 eV ε₁ often grazes zero, so the plasmon can be many eV wide, and another zero could have counted. Its energy hasn't been tested against measurement."], "structure": {"cell": {"a": 8.098, "b": 12.7, "c": 4.62}, "sites": [["La", "2a", 0, 0, 0], ["La", "4g", 0.1683, 0.2817, 0], ["La", "4h", 0.1868, 0.5698, 0.5], ["Pd", "2c", 0, 0.5, 0], ["Ge", "4h", 0.0586, 0.829, 0.5]], "relaxed_in": "r²SCAN", "starting_structure": "a guess, made by putting other elements into a known structure and scaling its cell"}, "values": {"unscreened_plasma_energy_of_free_electrons_eV": 1.62, "least_unscreened_plasma_energy_over_polarisations_eV": 1.23, "polarisation_of_plasmon_and_onset": "along c", "lowest_plasmon_eV": 12.28, "interband_onset_eV": null, "reflectance_percent": {"450 nm": 48, "550 nm": 50, "633 nm": 52, "650 nm": 52}, "permittivity_at_633_nm": {"ε1": -0.49, "ε2": 17}, "interband_ε2": {"0.5 eV": 64, "0.75 eV": 43, "1 eV": 30, "1.25 eV": 27, "1.5 eV": 25, "2 eV": 17, "3 eV": 11, "5 eV": 8.7}, "plasmonic_quality_−ε1/ε2_at_633_nm": 0.03, "colour_CIELAB": {"L*": 76, "a*": 2, "b*": 2, "C*": 3}, "sunlight_absorbed_by_an_opaque_piece_percent": 46, "daylight_through_a_10_nm_film_percent": 29, "width_of_hyperbolic_range_eV": 0.0, "absorption_of_a_small_sphere_in_water_um2_per_um3": {"400 to 700 nm": 18, "700 to 1350 nm": 5.5}, "mean_interband_ε2_from_800_to_2500_nm": 35}, "ground_state": {"method": "r²SCAN", "program": "dft", "energy_above_hull_meV_per_atom": 22, "magnetic_order": "none"}, "notes_on_the_results": {"notes": ["The free electrons' plasma energy is 1.62 eV (1.3 along a, 1.2 along b and 2.1 along c). The plasmon is given for light polarised along c, where the crystal conducts best. That polarisation's ε₁ first rises through zero at 0.20 eV, but with an ε₂ of 119 that is too damped to count as a plasmon. The lowest zero that is sharp, or has little loss, is the plasmon at 12.28 eV.", "Up to 8 eV, the mean ε₂ of the transitions between bands has a local peak of 9.4 at 4.6 eV. For light polarised along c, the ε₂ of the transitions between bands is already over 1 at 0.3 eV, the lowest energy that is looked at, so no onset is given. A clear window, in which it stays under 1 just above the plasmon, is looked for only where the plasmon lies under 5 eV.", "At 633 nm, by axis, ε is 1.7 + 19i along a, −2.3 + 17i along b and −0.86 + 15i along c. Depending on the polarisation, it reflects 51% along a, 54% along b and 50% along c, a contrast of 4 points.", "The absorption of a small sphere of it in water has no strong, clear peak between 0.5 and 5 eV, but rises to 59 μm² per μm³ by 5 eV. The sphere's plasmon needs ε₁ near −3.5 and a small ε₂.", "From 1.33 eV to 2.26 eV, ε₁ is negative for one polarisation and positive for another, and that is the widest of several such stretches. But to count as hyperbolic it has to be larger in size than ε₂ in both, and no such range is 0.05 eV wide. Within that stretch it comes nearest at 1.53 eV, where ε is 1.6 + 25i along a, 5.0 + 26i along b and −4.2 + 22i along c."]}, "run_times": {"this_property": ["r²SCAN single point with independent-particle optics (16 atoms, 120 k-points, 30-point k-mesh for the optics, 360 bands, k·p interpolation between the k-points): 10 min on 4 vCPUs (Intel Xeon)."]}}